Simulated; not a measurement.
{"formula": "RbAmW2O8", "space_group": "C2/c", "property": "effective masses", "method": {"name": "r²SCAN without spin–orbit coupling or phonons, as the bare bands' conductivity masses, averaged over each edge's carriers at 300 K", "program": "The DFT code and BoltzTraP2 26.3.1"}, "notes": ["A carrier's mass is the harmonic mean over directions.", "The distance to the next band is the least at one k-point, among the states within 0.1 eV of the edge.", "The moments are held in their order, which a real crystal may have lost at 300 K. Another order, even of nearly the same energy, can halve or double a heavy mass.", "Values are capped at 50 mₑ. A heavier mass is only rough, and the interpolation's noise can make it far too light.", "In reality an actinide's 5f bands are much changed by spin–orbit coupling and by correlation, which are left out, so the figures for any edge that is made of them are only a rough guide.", "Coordinates of k are in the reciprocal axes of the conventional cell.", "The remaining notes are on the crystal's structure and ground state.", "Nearly all the compounds of Am from which the hull is built are copies of like elements' compounds, so a missing competing phase is likelier than usual.", "A partly filled 5f shell has several states in r²SCAN, and a calculation can end in one that is up to 0.1 eV per atom above the lowest, with another gap and another ranking of the magnetic orders. In our tests against measurement, r²SCAN bound trivalent americium too weakly, by about 0.8 eV for each Am atom, and tetravalent by 0.4. So it can make americium divalent where it really isn't.", "The ground state's moments on americium are the spins alone, without the orbital moments that spin–orbit coupling brings. In trivalent americium, the usual kind, the orbital moment cancels the spin, so americium may really have no moment.", "r²SCAN puts the filled 5f levels of americium too high and the empty ones too low, so the real gap may be much wider than r²SCAN's, as it was by 1.5 to 2 eV in our tests of three dioxides.", "The ground state's two gaps alone don't show whether spin–orbit coupling has inverted the bands.", "With spin–orbit coupling a gap in r²SCAN is usually too narrow, unless the bands are inverted, so it needn't be nearer the real one than the gap without.", "r²SCAN can choose the wrong magnetic order, or give one to a crystal that really has none."], "caution": "Some of these results are doubtful; see the notes after them.", "structure": {"cell": {"a": 10.808, "b": 10.658, "c": 7.632, "beta": 130.5}, "sites": [["Rb", "4e", 0, 0.1985, 0.25], ["Am", "4e", 0, 0.7731, 0.25], ["W", "8f", 0.1933, 0.4984, 0.7304], ["O", "8f", 0.0237, 0.3944, 0.9724], ["O", "8f", 0.131, 0.0766, 0.6931], ["O", "8f", 0.1872, 0.4314, 0.4363], ["O", "8f", 0.2287, 0.1565, 0.1377]], "relaxed_in": "r²SCAN", "starting_structure": "a guess, made by putting other elements into another crystal's structure, with its cell estimated from like compounds, by learned potentials and a fit to DFT's volumes"}, "values": {"electron_mass_mₑ": "over 50", "electron_masses_by_direction_mₑ": {"along b": "over 50", "at 17° from [101]": "over 50", "at 8° from [10−1]": "over 50"}, "electron_density_of_states_mass_mₑ": 26, "effective_density_of_conduction_states_at_300_K_per_cm3": 3.4e+21, "conduction_bottom_at": "Γ", "distance_to_the_next_conduction_band_of_its_spin_eV": 1.42, "hole_mass_mₑ": 42, "hole_masses_by_direction_mₑ": {"along b": 30, "normal to the bc plane": 49, "along c": "over 50"}, "hole_density_of_states_mass_mₑ": 17, "effective_density_of_valence_states_at_300_K_per_cm3": 1.8e+21, "valence_top_at": "Γ", "distance_to_the_next_valence_band_of_its_spin_eV": 0.04}, "ground_state": {"method": "r²SCAN", "program": "dft", "energy_above_hull_meV_per_atom": 0, "magnetic_order": "antiferromagnetic"}, "notes_on_the_results": {"notes": ["Spin–orbit coupling, which is left out, takes much of r²SCAN's gap, so the real masses may be far from these, and even several times lighter.", "Electrons, whose edge lies at Γ: 190 mₑ along b, 200 at 17° from [101] and 450 at 8° from [10−1], with a harmonic mean of 240. Their density-of-states mass, with all bands and valleys, is 26.5 mₑ. At the edge's own wavevector, the next band of its spin lies 1.46 eV higher. Among the states within 0.1 eV of the edge, that vertical distance falls to about 1.42 eV.", "Holes, whose edge lies at Γ: 29.9 mₑ along b, 49.3 normal to the bc plane and 55 along c, with a harmonic mean of 41.7. Their density-of-states mass, with all bands and valleys, is 17.0 mₑ. At the edge's own wavevector, the next band of its spin lies 0.06 eV lower. Among the states within 0.1 eV of the edge, that vertical distance falls to about 0.04 eV.", "HSE06 puts the conduction bottom at zone-boundary point k = (0, 0, 0.5), so the electrons' masses may differ from these.", "The gap of these bands, 0.75 eV, is well under HSE06's, 3.47, so their edges may be other states than the real ones, or have other shapes."], "on_the_method": {"known_error": "We have no test on magnets or on bands as narrow as its electrons' and holes', whose masses depend strongly on the functional, and whose real carriers often hop as small polarons."}}, "run_times": {"this_property": ["r²SCAN single point with band energies, 4 runs (24 atoms, 128 k-points, spin-polarised): from 2.8 min to 6.3 min (both of those: bands at 320 k-points) on 16 vCPUs, summing to 16 min.", "BoltzTraP2, band interpolation and Boltzmann transport (24 atoms, 10 bands, 53 irreducible k-points): 5 s on 4 vCPUs (Intel Xeon).", "Together these used 4.2 vCPU-hours."]}}